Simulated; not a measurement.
{"formula": "SrTa2O6", "space_group": "P-31m", "property": "refractive index and optical absorption", "method": {"name": "r²SCAN by independent particles, moved to HSE06's gap, without excitons, local fields, phonons or spin–orbit coupling", "program": "dft", "known_error": "In our tests on 54 crystals with direct gaps over 1.2 eV, it missed the refractive index measured below the gap by 3% on average, while Abbe numbers were about a quarter too high, and absorption near the edge was often only half the measured."}, "notes": ["The onsets share the error of HSE06's gap. In our tests on 35 oxides of early transition metals to which it gave over 4 eV, HSE06's gap was always wider than the measured one, mostly an edge of absorption, by 1.0 eV on average.", "The remaining notes are on the crystal's structure and ground state.", "In a wide-gap oxide of Ti, V, Nb, Ta, Mo or W, the gap in r²SCAN is typically 0 to 15% below the measured edge of absorption, by our tests."], "structure": {"cell": {"a": 5.314, "c": 5.305}, "sites": [["Sr", "1a", 0, 0, 0], ["Ta", "2d", "1/3", "2/3", 0.5], ["O", "6k", 0.3817, 0, 0.2934]], "relaxed_in": "r²SCAN", "starting_structure": "a calculated one from the Alexandria database"}, "values": {"refractive_index_at_long_wavelengths": 1.93, "electronic_permittivity": 3.74, "refractive_index_at_589_nm": 1.97, "refractive_index_at_589_nm_by_polarisation": {"across c": 2.0, "along c": 1.89}, "birefringence_at_long_wavelengths": 0.102, "birefringence_at_589_nm": 0.11, "abbe_number": 38, "onset_of_direct_absorption_at_1_per_μm_eV": 6.09, "onset_above_band_gap_eV": 0.03, "onset_of_direct_absorption_at_10_per_μm_eV": 6.33, "direct_absorption_at_589_nm_per_μm": 0, "efficiency_of_an_ideal_solar_cell_0.5_μm_thick_by_direct_absorption_percent": 0.0}, "ground_state": {"method": "r²SCAN", "program": "dft", "energy_above_hull_meV_per_atom": 36, "magnetic_order": "none"}, "notes_on_the_results": {"notes": ["Every transition is moved up by 1.11 eV, which makes the least direct gap 6.06 eV, as in HSE06. That is also its band gap.", "The transition across r²SCAN's least direct gap, at M, is weak: its Kane energy 2|p|²/m is 0.24 eV, as a mean over polarisations (0.12 across c and 0.49 along c). The first transition at that point whose mean Kane energy is 1 eV or more lies 0.52 eV higher.", "Some polarisation reaches 1 per μm at 6.06 eV, and at 6.15 eV all of them do, a spread of 0.08 eV. By axis, it is first reached at 6.15 eV across c and 6.06 eV along c.", "Up to 13 eV, the mean ε₂, smoothed, has peaks of 6.7 at 7.1 eV, 5.9 at 10.0 eV and 3.7 at 11.4 eV.", "The remaining notes are on the crystal's structure and ground state.", "The crystal lies 36 meV per atom above another structure of this formula, a measured one (COD 1534928) in space group Pnma."]}, "run_times": {"this_property": ["HSE06 single point (9 atoms, 4×4×4 k-mesh): 10 s on 16 vCPUs (AMD EPYC).", "r²SCAN single point with independent-particle optics, 2 runs (9 atoms, 150 k-points): 7 s (1 k-point for the optics, 33 empty bands) and 2.0 min (44 empty bands) on 4 vCPUs (AMD EPYC).", "Together these used 11 vCPU-minutes."]}}